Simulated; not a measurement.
{"material": "amorphous SiO₂/largely crystalline HfO₂ with an oxide layer of 50% Ag and 50% Ba", "family": "dipole layers between amorphous silica and largely crystalline hafnia", "design": {"dopant": "Ag", "codopant": "Ba", "share": 50}, "added_cations_1e14_per_cm2": {"Ag": 3.63, "Ba": 3.63}, "method": "Learned potentials made this structure. NEP89 quenched the two films, and PET-MAD relaxed them, and then, with every mass set to 25 u, melted the middle of the stack at 5000 K, held it at 3200 K for 4.5 ps, cooled it to 1400 K in 9 ps and then to 100 K, and relaxed it. r²SCAN at 500 eV (PAW, Γ point, dipole correction) then relaxed it for up to 12 steps, towards 0.12 eV/Å. Atoms tagged 0 stayed where the potentials put them, and those tagged 2 moved as one body. The undoped stacks' and crystalline oxides' values were calculated beforehand in the DFT code, with the same PAW files. A threshold shift is the vacuum step of a blank, which is the same stack with a layer of HfO₂, less this stack's.", "check_against_measurements": "This method missed its check: for six elements, differences between mean shifts were 0.32 V off, where 0.25 was allowed and predicting no change gives 0.44. That supports a large change's direction, and not its size. The other quantities are unchecked. No measured shift was compared for Ag. No measured shift was compared for Ba.", "limits": "There is no silicon channel, gate metal or fixed charge, and the layer was put at the interface by hand. The potentials have no explicit long-range electrostatics. PET-MAD's energies favour large dipoles more than r²SCAN's do, so it probably exaggerates differences between layers. The slab's free faces can set its gap. The melt's height is fixed by an assumed volume for each oxide, which the added thickness mostly repeats.", "note": "This is one small glass. Its step scatters from glass to glass by 0.6 to 1.2 V, depending on the layer, so only the mean of many is a prediction. A state's shares are as the DFT code divides it among the atoms, and another division would give other shares.", "zero_of_the_shifts": "The blank only adds HfO₂ to HfO₂, which should shift nothing, yet its vacuum step lies 0.26 ± 0.05 V from that of the stack with no layer, for an unknown cause. So the zero of these shifts is unsure by about that much, and those from the blank were mostly more negative than the measured ones.", "threshold_shift_of_all_cells_V": {"mean": -1.157, "standard_error": 0.089, "cells": 121, "mean_from_the_stack_with_no_layer": -0.899}, "r2SCAN": {"vacuum_step_hafnia_less_silica_eV": -0.56, "slab_gap_eV": 2.296, "highest_filled_state_shares": {"Si": 0.01, "O": 0.51, "Hf": 0.04, "Ba": 0.0, "Ag": 0.45}, "lowest_empty_state_shares": {"Si": 0.04, "O": 0.42, "Hf": 0.03, "Ba": 0.02, "Ag": 0.5}, "threshold_shift_V": -0.061, "largest_force_left_eV_per_angstrom": 0.56, "dopants": {"Ag": {"effective_coordination_number": 2.87, "oxygen_bond_angstrom": 2.236, "share_of_its_oxygens_on_Si": 0.6, "share_of_its_oxygens_on_Hf": 0.5}, "Ba": {"effective_coordination_number": 5.66, "oxygen_bond_angstrom": 2.727, "share_of_its_oxygens_on_Si": 0.53, "share_of_its_oxygens_on_Hf": 0.63}}, "Si_O_Si_bridges": 44, "oxygens_on_one_Si": 8, "O_O_bonds": 0}, "structure_from_the_learned_potentials": {"cell_angstrom": [10.5, 10.5, 29.0], "elements": "Si O O Si Si O O O O Si O O O Si O Si O Si O O O O Si O Si Si Si Si O O Si O O O Si Si Si Si O O O O Si O O O Si O O O O O O O O Si O O O O O O O O O Si O Si O Si O Si O O O Hf O O Hf O Hf Hf Hf O O Hf Hf O Hf O O O Hf O Hf O O O O O Hf Hf O O Hf O Hf O O O O O O Hf Hf O O Hf O O O O O Hf O Hf O O O Hf O Hf O O O Hf Hf O O Hf O O O O O Ba Ba O O Ag Ag O O O Ag Ag Ba Ba", "tags": "01111010111010101101110001110011001101001000010100111111110111100010000121221121212121122221121111212221221111211112212212112222221221121211212111111111111111", "positions_angstrom": [[6.169, 8.598, 8.41], [4.999, 1.489, 10.067], [9.904, 3.142, 9.697], [10.113, 9.878, 10.645], [7.823, 3.701, 12.623], [3.147, 6.063, 6.651], [5.335, 6.351, 11.451], [7.966, 6.501, 5.907], [5.323, 8.368, 9.786], [8.22, 8.198, 12.14], [2.234, 4.884, 16.514], [3.481, 0.656, 8.07], [7.831, 4.514, 14.0], [1.668, 5.991, 7.341], [6.624, 8.655, 12.079], [1.436, 3.488, 6.042], [1.864, 9.319, 13.223], [1.25, 0.296, 12.882], [7.749, 8.847, 8.601], [2.493, 3.754, 14.058], [5.075, 4.283, 9.771], [1.987, 7.337, 11.36], [9.06, 3.06, 6.387], [9.16, 4.525, 7.032], [2.323, 1.757, 8.258], [10.45, 4.048, 10.955], [6.124, 5.31, 10.467], [0.993, 7.017, 10.146], [2.502, 4.258, 5.028], [5.231, 5.897, 5.251], [8.166, 7.318, 9.283], [9.399, 3.819, 12.143], [0.892, 1.212, 8.78], [1.892, 6.64, 8.821], [5.319, 7.956, 11.345], [1.575, 3.769, 15.491], [6.396, 6.218, 6.395], [2.64, 7.977, 12.703], [6.425, 4.864, 7.332], [9.197, 1.808, 7.421], [8.508, 7.373, 13.463], [5.918, 7.503, 7.25], [6.14, 3.351, 6.755], [2.119, 2.193, 6.706], [5.834, 2.175, 7.824], [2.932, 2.874, 9.291], [3.899, 4.96, 5.678], [4.1, 8.622, 12.16], [10.445, 3.09, 5.447], [4.702, 3.563, 6.006], [2.805, 6.956, 13.866], [2.521, 1.373, 12.887], [0.181, 5.617, 10.514], [1.344, 3.49, 11.597], [7.065, 4.404, 11.365], [4.248, 2.973, 10.242], [3.919, 3.168, 11.836], [9.263, 0.429, 9.711], [7.493, 2.953, 5.872], [6.914, 6.245, 9.382], [8.53, 7.292, 10.842], [0.152, 8.457, 9.943], [0.843, 0.182, 11.303], [9.209, 6.753, 8.238], [0.376, 6.528, 6.42], [5.028, 0.92, 8.489], [9.096, 9.527, 11.879], [9.854, 1.72, 8.903], [5.696, 10.062, 7.989], [9.309, 6.097, 6.79], [1.32, 4.409, 7.401], [2.479, 2.989, 12.616], [7.416, 10.257, 22.154], [2.477, 9.806, 16.238], [2.162, 2.521, 23.919], [5.666, 3.893, 22.444], [5.768, 3.667, 20.298], [8.954, 10.11, 16.33], [3.918, 6.476, 23.547], [2.254, 1.264, 19.556], [2.166, 3.891, 22.446], [5.78, 0.108, 17.703], [9.165, 9.143, 22.447], [4.103, 1.456, 17.801], [5.669, 5.331, 23.97], [7.4, 2.184, 19.766], [0.582, 7.862, 19.726], [7.414, 7.731, 21.962], [0.418, 6.478, 23.547], [0.413, 7.73, 21.962], [9.166, 7.772, 23.92], [5.687, 9.051, 20.43], [2.173, 0.771, 17.39], [5.668, 0.081, 23.97], [2.036, 4.88, 18.587], [9.138, 3.675, 20.306], [7.448, 3.691, 18.226], [0.206, 5.977, 19.132], [2.163, 7.771, 23.922], [0.178, 8.785, 18.114], [2.165, 9.142, 22.448], [7.418, 6.478, 23.546], [3.911, 7.73, 21.963], [7.272, 9.083, 18.257], [0.416, 1.228, 23.544], [0.416, 10.256, 22.156], [0.426, 2.141, 19.78], [5.435, 6.662, 19.718], [0.231, 0.994, 18.015], [0.366, 3.582, 18.279], [0.412, 2.48, 21.96], [2.62, 6.777, 18.915], [7.812, 6.173, 18.878], [9.196, 4.713, 18.683], [7.235, 7.885, 19.828], [9.166, 0.081, 23.97], [3.909, 2.48, 21.961], [5.887, 5.058, 18.681], [0.418, 5.007, 22.157], [2.167, 0.08, 23.971], [5.414, 5.618, 16.857], [5.663, 2.523, 23.916], [2.175, 8.957, 20.341], [3.968, 8.136, 19.765], [2.169, 5.33, 23.972], [3.916, 1.229, 23.545], [9.163, 2.523, 23.916], [3.916, 5.006, 22.157], [5.664, 7.772, 23.918], [9.166, 3.894, 22.444], [2.1, 3.727, 20.289], [7.417, 1.229, 23.543], [3.915, 10.256, 22.157], [5.655, 1.162, 19.723], [0.032, 4.013, 15.259], [5.665, 9.144, 22.446], [4.001, 2.366, 19.756], [7.412, 2.482, 21.96], [9.166, 1.082, 20.013], [9.131, 10.158, 18.304], [9.167, 5.331, 23.97], [9.159, 8.7, 20.217], [7.417, 5.008, 22.154], [4.416, 9.104, 18.109], [3.98, 4.04, 18.513], [4.653, 3.128, 15.937], [3.418, 7.436, 16.187], [5.766, 0.599, 15.794], [0.131, 0.757, 13.881], [8.465, 8.571, 15.131], [6.764, 5.569, 15.339], [7.278, 2.224, 12.943], [7.573, 1.13, 18.017], [2.035, 2.33, 16.131], [9.873, 5.823, 14.239], [0.484, 9.442, 15.489], [5.463, 0.517, 13.129], [8.875, 1.934, 15.252]]}, "structure_after_r2SCAN": {"cell_angstrom": [10.5, 10.5, 29.0], "elements": "Si O O Si Si O O O O Si O O O Si O Si O Si O O O O Si O Si Si Si Si O O Si O O O Si Si Si Si O O O O Si O O O Si O O O O O O O O Si O O O O O O O O O Si O Si O Si O Si O O O Hf O O Hf O Hf Hf Hf O O Hf Hf O Hf O O O Hf O Hf O O O O O Hf Hf O O Hf O Hf O O O O O O Hf Hf O O Hf O O O O O Hf O Hf O O O Hf O Hf O O O Hf Hf O O Hf O O O O O Ba Ba O O Ag Ag O O O Ag Ag Ba Ba", "tags": "01111010111010101101110001110011001101001000010100111111110111100010000121221121212121122221121111212221221111211112212212112222221221121211212111111111111111", "positions_angstrom": [[6.169, 8.598, 8.41], [4.992, 1.496, 10.054], [9.843, 3.127, 9.74], [10.156, 9.882, 10.596], [7.807, 3.667, 12.654], [3.147, 6.063, 6.651], [5.353, 6.321, 11.441], [7.966, 6.501, 5.907], [5.398, 8.398, 9.842], [8.335, 8.183, 12.136], [3.095, 5.034, 16.285], [3.481, 0.656, 8.07], [7.63, 4.364, 14.094], [1.668, 5.991, 7.341], [6.718, 8.545, 12.186], [1.436, 3.488, 6.042], [1.893, 9.403, 13.014], [1.356, 0.413, 12.69], [7.749, 8.847, 8.601], [2.411, 3.888, 13.924], [5.165, 4.255, 9.726], [2.055, 7.286, 11.358], [9.06, 3.06, 6.387], [9.16, 4.525, 7.032], [2.323, 1.757, 8.258], [10.42, 4.049, 10.984], [6.164, 5.295, 10.457], [1.017, 6.999, 10.164], [2.502, 4.258, 5.028], [5.231, 5.897, 5.251], [8.17, 7.326, 9.276], [9.423, 3.877, 12.252], [0.892, 1.212, 8.78], [1.892, 6.64, 8.821], [5.397, 7.926, 11.386], [2.125, 3.888, 15.597], [6.396, 6.218, 6.395], [2.658, 7.999, 12.694], [6.425, 4.864, 7.332], [9.197, 1.808, 7.421], [8.812, 7.356, 13.416], [5.918, 7.503, 7.25], [6.14, 3.351, 6.755], [2.119, 2.193, 6.706], [5.834, 2.175, 7.824], [2.957, 2.896, 9.249], [3.899, 4.96, 5.678], [4.185, 8.552, 12.236], [10.445, 3.09, 5.447], [4.702, 3.563, 6.006], [2.658, 7.093, 13.983], [2.662, 1.433, 12.71], [0.18, 5.613, 10.529], [1.332, 3.464, 11.526], [7.155, 4.468, 11.376], [4.274, 2.99, 10.205], [3.924, 3.331, 11.76], [9.266, 0.398, 9.666], [7.493, 2.953, 5.872], [6.928, 6.254, 9.373], [8.567, 7.291, 10.825], [0.194, 8.441, 9.949], [0.906, 0.233, 11.138], [9.209, 6.753, 8.238], [0.376, 6.528, 6.42], [5.028, 0.92, 8.489], [9.173, 9.529, 11.863], [9.854, 1.72, 8.903], [5.696, 10.062, 7.989], [9.309, 6.097, 6.79], [1.32, 4.409, 7.401], [2.508, 3.053, 12.538], [8.587, 10.423, 21.82], [3.82, 10.227, 15.56], [3.334, 2.688, 23.586], [6.838, 4.059, 22.111], [6.952, 3.879, 19.948], [10.091, 10.184, 16.118], [5.089, 6.643, 23.213], [3.473, 1.416, 19.292], [3.337, 4.058, 22.113], [6.889, 0.247, 17.53], [10.337, 9.309, 22.113], [5.233, 1.703, 17.443], [6.84, 5.498, 23.637], [8.595, 2.382, 19.449], [1.751, 7.922, 19.401], [8.586, 7.897, 21.629], [1.589, 6.644, 23.213], [1.584, 7.896, 21.629], [10.337, 7.939, 23.586], [6.85, 9.186, 20.082], [3.389, 0.871, 17.109], [6.839, 0.248, 23.636], [3.181, 5.024, 18.374], [10.256, 3.819, 19.851], [8.564, 3.781, 17.783], [1.33, 6.047, 18.802], [3.334, 7.938, 23.588], [1.41, 8.859, 17.783], [3.336, 9.308, 22.115], [8.589, 6.644, 23.212], [5.082, 7.896, 21.63], [8.364, 9.176, 17.957], [1.587, 1.395, 23.211], [1.587, 10.422, 21.823], [1.587, 2.207, 19.53], [6.586, 6.818, 19.318], [1.454, 0.984, 17.853], [1.65, 3.621, 18.1], [1.583, 2.646, 21.627], [3.736, 6.941, 18.642], [8.994, 6.236, 18.496], [10.396, 4.751, 18.064], [8.393, 7.949, 19.483], [10.337, 0.247, 23.637], [5.081, 2.646, 21.627], [7.07, 5.207, 18.281], [1.589, 5.173, 21.824], [3.338, 0.247, 23.637], [6.435, 5.816, 16.497], [6.835, 2.689, 23.582], [3.315, 9.092, 20.029], [5.108, 8.29, 19.486], [3.34, 5.496, 23.638], [5.088, 1.395, 23.211], [10.334, 2.689, 23.582], [5.088, 5.172, 21.823], [6.835, 7.939, 23.585], [10.338, 4.06, 22.111], [3.344, 3.884, 20.027], [8.588, 1.396, 23.21], [5.087, 10.422, 21.823], [6.804, 1.368, 19.404], [0.521, 4.245, 15.9], [6.837, 9.31, 22.112], [5.161, 2.575, 19.416], [8.583, 2.648, 21.626], [10.3, 1.192, 19.759], [10.295, 10.244, 18.093], [10.338, 5.498, 23.637], [10.322, 8.822, 19.852], [8.588, 5.175, 21.821], [5.32, 9.401, 17.85], [5.122, 4.25, 18.159], [5.479, 3.597, 15.517], [4.281, 7.648, 15.953], [6.94, 0.667, 15.627], [0.288, 0.992, 13.657], [9.514, 8.692, 14.933], [7.66, 6.541, 15.012], [7.255, 2.184, 12.791], [8.751, 1.214, 17.766], [2.861, 2.475, 15.991], [10.251, 5.588, 14.195], [1.631, 9.804, 15.406], [5.551, 0.402, 13.442], [9.127, 1.953, 15.182]]}, "run_times": ["melt and quench of 2 cells with the learned potential PET-MAD, 64 runs (158 atoms): 1,926 to 5,491 s each on 4 vCPUs (AMD EPYC, Intel Xeon).", "r²SCAN relaxation, 122 runs (158 atoms): 113 to 1,238 s each on 16 vCPUs (AMD EPYC, Intel Xeon).", "HSE06 single point, 3 runs (158 atoms): 436 to 869 s each on 16 vCPUs (AMD EPYC, Intel Xeon)."]}